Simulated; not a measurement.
{"conductor": "Cu3Al (space group Pmmn)", "space_group": "Pmmn (59)", "shape": "a free-standing (100) film", "atoms_in_the_bare_cut's_repeat": "Al4Cu12", "nominal_thickness_nm_at_r²SCAN's_lattice": 0.84, "series": ["The (100) films of Cu3Al (space group Pmmn)"], "about": "The ballistic conductance counts the channels that are open along the current, with the atoms at rest. It's the most that this perfect periodic structure could pass, with ideal contacts, and isn't a resistivity: a real line conducts far less once it's longer than a mean free path, and roughness can scatter its surface's states most.", "method": "Plane-wave PAW DFT in VASP, in r²SCAN, PBEsol and RPBE, at 450 eV, with the datasets Al and Cu, about 15 Å of vacuum and no dipole correction. The structure is r²SCAN's, and in PBEsol and RPBE it's scaled evenly to that method's own bulk volume, without being relaxed again. The self-consistent run, which gives the work function, has a Gaussian smearing of 0.06 eV, and k-points that span 60 Å or more. In its fixed potential we took the bands and their slopes at 875 k-points in r²SCAN, on a mesh that is 3 times as fine near the Fermi level. Our own script then continued each level linearly across its cell of that mesh, found the chemical potential at 300 K, and averaged the number of open channels over the electrons' energies. The bulk's values are calculated likewise, along the same direction. The nominal thickness is that of a layer that holds the conductor's atoms at the bulk's mean volume for an atom. The excess energy is at 0 K, over as much of the bulk crystal as its atoms make. 1 fΩ m² is 10⁻¹⁵ Ω m², and one quantum is 77.5 µS.", "structure_found_by": "It's a flat cut through the crystal. It keeps r²SCAN's bulk lattice along its plane, in the shortest repeat. PBEsol relaxed all its atoms, both as cut and from a shaken start with no symmetry. The shaken one ended no lower, to within 6 meV, so r²SCAN then relaxed the other. Longer repeats and other packings weren't searched, so it needn't be the lowest form, and a real film might reconstruct or break up. r²SCAN's relaxation has 0.1 eV of smearing, and k-points that span 40 Å or more. With those it also tried a start with parallel moments and one with mixed signs. No moment of 0.1 μB stayed that lowers the cell by 3 meV, so the final runs start with no spin.", "tests": "Our sums gave free electrons' exact conductance within 1% in one, two and three dimensions, but they can miscount at a node or a small gap, usually upwards, unless the mesh there is very fine. Several metals' bulk conductances are within about 1% of those that a second code, our DFT code, gave by another method, and CoSi's and CuAl2's within 3%. A finer mesh moved most tested bulks' by at most about 1%. In seven films, of Cu, Ru, Mo, NiAl, MoP, CoSi and NbAs, a cutoff of 600 eV, 5 Å more vacuum, denser k-points or a finer mesh for the bands moved r²SCAN's conductance by at most 1.1%, its excess energy by 0.4% and its work function by 0.03 eV (0.7%). ", "lab_check": "The conductance hasn't been checked against measurements. The work functions missed our check, on 24 clean faces of ten elements, in films of 1.5 nm or more, against Derry, Kern and Worth's recommended values (as arXiv:1902.07811 quotes them). On average r²SCAN's were 0.28 eV (5.9%) off, PBEsol's 0.20 eV (4.2%) and RPBE's 0.41 eV (8.7%), mostly too low, where our mark was 5%. Their changes between faces were 38 to 43% off, against a mark of 35%, though about 89% had the right sign.", "results": {"r²SCAN": {"ballistic_conductance_along": {"[001]": {"in_quanta_of_2e2_over_h_per_nm_of_width": 9.66, "per_area_of_the_cross_section_per_fOhm_m2": 0.893, "the_bulk's_per_fOhm_m2": 0.944, "over_the_bulk's": 0.946, "quanta_with_the_chemical_potential_shifted_by_eV": {"-0.2": 9.51, "-0.1": 9.38, "+0.1": 10.3, "+0.2": 9.96}, "conductivity_over_the_bulk's_if_all_states_had_one_lifetime": 0.903}, "[010]": {"in_quanta_of_2e2_over_h_per_nm_of_width": 9.53, "per_area_of_the_cross_section_per_fOhm_m2": 0.881, "the_bulk's_per_fOhm_m2": 0.942, "over_the_bulk's": 0.935, "quanta_with_the_chemical_potential_shifted_by_eV": {"-0.2": 10.5, "-0.1": 9.79, "+0.1": 10.1, "+0.2": 10.3}, "conductivity_over_the_bulk's_if_all_states_had_one_lifetime": 0.88}}, "density_of_states_at_the_chemical_potential_per_eV_and_atom_of_the_conductor": 0.337, "the_bulk's_density_of_states": 0.305, "work_function_eV": 4.86, "excess_energy_eV_per_atom": 0.266, "excess_energy_per_nominal_surface_J_m2": 1.49}, "PBEsol": {"lengths_scaled_by": 0.998, "ballistic_conductance_along": {"[001]": {"in_quanta_of_2e2_over_h_per_nm_of_width": 10.0, "per_area_of_the_cross_section_per_fOhm_m2": 0.93, "the_bulk's_per_fOhm_m2": 0.957, "over_the_bulk's": 0.972, "quanta_with_the_chemical_potential_shifted_by_eV": {"-0.2": 9.67, "-0.1": 9.64, "+0.1": 10.5, "+0.2": 10.1}, "conductivity_over_the_bulk's_if_all_states_had_one_lifetime": 0.922}, "[010]": {"in_quanta_of_2e2_over_h_per_nm_of_width": 9.85, "per_area_of_the_cross_section_per_fOhm_m2": 0.913, "the_bulk's_per_fOhm_m2": 0.96, "over_the_bulk's": 0.951, "quanta_with_the_chemical_potential_shifted_by_eV": {"-0.2": 10.7, "-0.1": 10.1, "+0.1": 10.4, "+0.2": 10.6}, "conductivity_over_the_bulk's_if_all_states_had_one_lifetime": 0.886}}, "density_of_states_at_the_chemical_potential_per_eV_and_atom_of_the_conductor": 0.37, "the_bulk's_density_of_states": 0.322, "work_function_eV": 4.86, "excess_energy_eV_per_atom": 0.276, "excess_energy_per_nominal_surface_J_m2": 1.54}, "RPBE": {"lengths_scaled_by": 1.0232, "ballistic_conductance_along": {"[001]": {"in_quanta_of_2e2_over_h_per_nm_of_width": 9.56, "per_area_of_the_cross_section_per_fOhm_m2": 0.865, "the_bulk's_per_fOhm_m2": 0.936, "over_the_bulk's": 0.924, "quanta_with_the_chemical_potential_shifted_by_eV": {"-0.2": 9.53, "-0.1": 9.45, "+0.1": 10.2, "+0.2": 9.87}, "conductivity_over_the_bulk's_if_all_states_had_one_lifetime": 0.871}, "[010]": {"in_quanta_of_2e2_over_h_per_nm_of_width": 9.75, "per_area_of_the_cross_section_per_fOhm_m2": 0.882, "the_bulk's_per_fOhm_m2": 0.953, "over_the_bulk's": 0.925, "quanta_with_the_chemical_potential_shifted_by_eV": {"-0.2": 10.5, "-0.1": 9.91, "+0.1": 10.0, "+0.2": 10.2}, "conductivity_over_the_bulk's_if_all_states_had_one_lifetime": 0.854}}, "density_of_states_at_the_chemical_potential_per_eV_and_atom_of_the_conductor": 0.37, "the_bulk's_density_of_states": 0.336, "work_function_eV": 4.61, "excess_energy_eV_per_atom": 0.208, "excess_energy_per_nominal_surface_J_m2": 1.11}}, "agreement_on_the_conductance_per_area": {"[001]": {"range_across_methods_as_percent_of_their_mean": 7, "it_is": "within 3% of the bulk's in at least one method"}, "[010]": {"range_across_methods_as_percent_of_their_mean": 4, "it_is": "below the bulk's in every method"}}, "inside_the_film": {"about": "In r²SCAN. The shares of the conductance along [001] weigh each state by its projections on the atoms' spheres, which favour d orbitals.", "layers": 4, "spacings_of_the_top_layers_in_the_bulk_and_here_A": [[2.094, 2.107], [2.094, 2.088], [2.094, 2.107]], "percent_of_the_conductance_by_layer_from_the_top": [["AlCu3", 26.2], ["AlCu3", 23.8], ["AlCu3", 23.8], ["AlCu3", 26.2]]}, "structure_in_r²SCAN": {"repeat_A": [[4.4724, 0.0, 0.0], [0.0, 5.1371, 0.0]], "currents'_directions": {"[001]": [1.0, 0.0, 0.0], "[010]": [0.0, -1.0, 0.0]}, "atoms_A": [["Cu", 3.734, 1.29, 7.523], ["Cu", 3.734, 3.847, 7.523], ["Cu", 5.97, 0.0, 7.517], ["Al", 5.982, 2.569, 7.434], ["Cu", 5.21, 1.298, 9.599], ["Cu", 5.21, 3.839, 9.599], ["Cu", 2.972, 2.569, 9.644], ["Al", 2.985, 0.0, 9.582], ["Cu", 3.734, 1.27, 11.701], ["Cu", 3.734, 3.867, 11.701], ["Cu", 5.973, 0.0, 11.656], ["Al", 5.96, 2.569, 11.718], ["Cu", 5.211, 1.278, 13.777], ["Cu", 5.211, 3.859, 13.777], ["Cu", 2.975, 2.569, 13.783], ["Al", 2.962, 0.0, 13.866]]}, "run_times": ["r²SCAN relaxation of a bulk crystal, in VASP, 2 runs (8 atoms): 101 to 342 s each on 16 vCPUs (AMD EPYC, Intel Xeon).", "r²SCAN bands of a bulk crystal, in VASP (8 atoms): 1,508 s on 32 vCPUs (AMD EPYC).", "PBEsol relaxation of a bulk crystal, in VASP, 2 runs (8 atoms): 50 to 283 s each on 16 vCPUs (AMD EPYC).", "PBEsol bands of a bulk crystal, in VASP (8 atoms): 558 s on 32 vCPUs (AMD EPYC).", "RPBE relaxation of a bulk crystal, in VASP, 2 runs (8 atoms): 68 to 241 s each on 16 vCPUs (AMD EPYC).", "RPBE bands of a bulk crystal, in VASP (8 atoms): 674 s on 32 vCPUs (AMD EPYC).", "PBEsol relaxation of a film, in VASP, 2 runs (16 atoms): 153 to 470 s each on 16 vCPUs (AMD EPYC, Intel Xeon).", "r²SCAN relaxation of a film, in VASP (16 atoms): 737 s on 16 vCPUs (AMD EPYC).", "r²SCAN single point of a film, in VASP, 2 runs (16 atoms): 740 to 1,584 s each on 16 vCPUs (AMD EPYC).", "r²SCAN bands of a film, in VASP (16 atoms): 9,363 s on 16 vCPUs (AMD EPYC).", "r²SCAN single point of a bulk crystal, in VASP (8 atoms): 519 s on 16 vCPUs (AMD EPYC).", "PBEsol bands of a film, in VASP (16 atoms): 5,950 s on 16 vCPUs (AMD EPYC).", "PBEsol single point of a bulk crystal, in VASP (8 atoms): 152 s on 16 vCPUs (Intel Xeon).", "RPBE bands of a film, in VASP (16 atoms): 4,643 s on 16 vCPUs (AMD EPYC).", "RPBE single point of a bulk crystal, in VASP (8 atoms): 136 s on 16 vCPUs (AMD EPYC)."]}